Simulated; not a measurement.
{"formula": "Cu2GaAlSe4", "space_group": "I-4", "property": "refractive index and optical absorption", "method": {"name": "r²SCAN by independent particles, moved to HSE06's gap, without excitons, local fields, phonons or spin–orbit coupling", "program": "dft", "known_error": "In our tests on 54 crystals with direct gaps over 1.2 eV, it missed the refractive index measured below the gap by 3% on average, while Abbe numbers were about a quarter too high, and absorption near the edge was often only half the measured."}, "notes": ["The onsets share the error of HSE06's gap. In our tests on 80 compounds of Cu or Ag, HSE06 missed the measured gap by 0.35 eV on average, and was usually too narrow.", "The remaining notes are on the crystal's structure and ground state.", "r²SCAN puts Cu's and Ag's filled d levels too high, so such a compound's gap is typically 0.6 to 1.1 eV too narrow, and can close."], "caution": "Some of these results are doubtful; see the notes after them.", "structure": {"cell": {"a": 5.603, "c": 11.067}, "sites": [["Cu", "2a", 0, 0, 0], ["Cu", "2c", 0, 0.5, 0.25], ["Ga", "2b", 0, 0, 0.5], ["Al", "2d", 0, 0.5, 0.75], ["Se", "8g", 0.2483, 0.2494, 0.8741]], "relaxed_in": "r²SCAN", "starting_structure": "a calculated one from the Materials Project"}, "values": {"refractive_index_at_long_wavelengths": 2.68, "electronic_permittivity": 7.18, "refractive_index_at_589_nm": 3.01, "refractive_index_at_589_nm_by_polarisation": {"across c": 3.02, "along c": 2.98}, "birefringence_at_long_wavelengths": 0.01, "birefringence_at_589_nm": 0.045, "abbe_number": null, "onset_of_direct_absorption_at_1_per_μm_eV": 1.89, "onset_above_band_gap_eV": 0.11, "onset_of_direct_absorption_at_10_per_μm_eV": 2.83, "direct_absorption_at_589_nm_per_μm": 3.3, "efficiency_of_an_ideal_solar_cell_0.5_μm_thick_by_direct_absorption_percent": 24.1}, "measured": ["Measured on CuAl0.5Ga0.5Se2 (alloy, I-42d): electronic permittivity 5.44 (single crystal, along c, from reflectivity at 3000-4000 cm-1, infrared reflectivity).", "Measured on CuAl0.5Ga0.5Se2 (alloy, I-42d): electronic permittivity 6.48 (single crystal, in the basal plane, from reflectivity at 3000-4000 cm-1, infrared reflectivity)."], "ground_state": {"method": "r²SCAN", "program": "dft", "energy_above_hull_meV_per_atom": 1, "magnetic_order": "none"}, "notes_on_the_results": {"notes": ["Every transition is moved up by 0.80 eV, which makes the least direct gap 1.78 eV, as in HSE06. That is also its band gap.", "The transition across r²SCAN's least direct gap, at Γ, is allowed: its Kane energy 2|p|²/m is 1.9 eV, as a mean over polarisations (0.00 across c and 5.8 along c). Another strong transition lies only 0.12 eV higher, and isn't counted.", "Some polarisation reaches 1 per μm at 1.80 eV, and at 1.92 eV all of them do, a spread of 0.12 eV. By axis, it is first reached at 1.92 eV across c and 1.80 eV along c.", "Up to 9 eV, the mean ε₂, smoothed, has 5 peaks, of which the lowest in energy and the most prominent are 6.5 at 3.2 eV, 8.1 at 5.1 eV, 8.9 at 6.1 eV and 10 at 7.6 eV.", "Light of 589 nm lies above the direct gap, so the index there is the real part of a complex one, which we haven't tested and which can change fast with the wavelength. The mean index rises by 0.1197 from 656 to 486 nm, for an Abbe number of 16.8, which doesn't count, since the crystal absorbs at or near those wavelengths.", "Sunlight (AM1.5G) offers 20.2 mA/cm² above the band gap of 1.78 eV, of which a film 500 nm thick on a mirror, with no reflection at its front, absorbs 17.7. With only the radiative loss of a perfect absorber with that gap, a film's efficiency would be 24.1%."]}, "run_times": {"this_property": ["HSE06 single point with band energies (8 atoms, 5×5×5 k-mesh, bands at 1 k-point): 56 s on 16 vCPUs (AMD EPYC).", "r²SCAN single point with independent-particle optics, 2 runs (8 atoms, 200 k-points): 15 s (1 k-point for the optics, 13 empty bands) and 6.2 min (34 empty bands) on 4 vCPUs (AMD EPYC).", "Together these used 41 vCPU-minutes."]}}